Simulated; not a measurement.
{"formula": "Tm2Rh3Ge5", "space_group": "C2/c", "property": "relaxed structure and formation energy", "method": {"name": "r²SCAN", "program": "our DFT code", "known_error": "On compounds of trivalent lanthanides with 4f in the core in our tests, it missed measured volumes by 1.5% and five formation enthalpies by 0.1 eV per atom on average. Its competing phases and elements may have used any of our builds. Put on one zero, their energies agreed within 0.13 meV per atom in nine of ten, but about one magnetic run in fifty ended in another state."}, "notes": ["A learned potential took the relaxation's first steps, and DFT finished it. No distortion of lower symmetry was looked for, except any that an order of spins or orbitals brings, so the crystal may be unstable against one.", "The hull is built from a list of measured and predicted phases of these elements, in the same method. Most of those were relaxed by a learned potential and then loosely by DFT, which in a few left the potential's cell as it was.", "The states at the Fermi level are averaged over about 0.1 eV.", "A label such as Rh1 counts that element's sites, in the structure's order.", "The formation energy is relative to hcp Tm (taken without spin, though weak 5d moments would lower that metal by about 25 meV per atom in r²SCAN with 4f frozen), fcc Rh and diamond Ge.", "Tm is calculated as trivalent, with its 4f electrons held in the core, so their moment and levels are left out. Its PAW file is pslibrary's, regenerated with an added f projector that was set by agreement with VASP.", "Holding 4f in the core leaves false steps in formation energy from one lanthanide to the next. The energy above the hull mostly cancels these steps. A frozen 4f shell overstates the lanthanides' contraction."], "structure": {"cell": {"a": 11.566, "b": 11.815, "c": 5.864, "beta": 119.66}, "sites": [["Tm", "8f", 0.227, 0.1362, 0.2268], ["Rh", "4e", 0, 0.5007, 0.25], ["Rh", "8f", 0.1068, 0.1433, 0.6111], ["Ge", "4e", 0, 0.0027, 0.25], ["Ge", "4e", 0, 0.2797, 0.25], ["Ge", "4e", 0, 0.7169, 0.25], ["Ge", "8f", 0.1653, 0.4036, 0.1654]], "relaxed_in": "r²SCAN", "before_relaxation": {"source": "a calculated one from the Materials Project", "space_group": "C2/c", "cell": {"a": 11.518, "b": 12.053, "c": 5.901, "beta": 118.57}, "sites": [["Tm", "8f", 0.2286, 0.1372, 0.2326], ["Rh", "4e", 0, 0.502, 0.25], ["Rh", "8f", 0.1035, 0.1435, 0.6183], ["Ge", "4e", 0, 0.0079, 0.25], ["Ge", "4e", 0, 0.2782, 0.25], ["Ge", "4e", 0, 0.7122, 0.25], ["Ge", "8f", 0.1675, 0.4045, 0.1671]]}}, "values": {"formation_energy_eV_per_atom": -0.801, "energy_above_hull_meV_per_atom": 21, "band_gap_eV": 0.0, "states_at_fermi_level_per_eV_per_atom": 0.41, "unenhanced_sommerfeld_coefficient_mJ_per_K2_per_mol_of_atoms": 0.96, "density_g_per_cm3": 9.63, "volume_Å3_per_atom": 17.41, "magnetic_order_without_4f_moments": "none", "dimensions_of_bonding": 3, "is_polar": false, "nearest_neighbours_Å": {"Rh–Ge": 2.36, "Tm–Ge": 2.95}, "neighbours": {"Tm": "10 Ge at 2.95 to 3.28 Å and 4 Rh at 3.09 to 3.36 Å", "Rh1": "6 Ge at 2.48 to 2.61 Å and 2 Rh at 2.93 Å", "Rh2": "5 Ge at 2.36 to 2.49 Å and 4 Tm at 3.09 to 3.36 Å", "Ge1": "4 Rh (2 at 2.48 and 2 at 2.49 Å), 2 Ge at 2.93 Å and 4 Tm (2 at 3.12 and 2 at 3.18 Å)", "Ge2": "3 Rh (2 at 2.45 and 1 at 2.61 Å), 4 Ge (2 at 2.64 and 2 at 2.93 Å) and 4 Tm (2 at 3.18 and 2 at 3.28 Å) [1 more Ge at 3.27 Å]", "Ge3": "3 Rh (2 at 2.43 and 1 at 2.55 Å), 4 Ge (2 at 2.65 and 2 at 2.93 Å) and 4 Tm (2 at 3.23 and 2 at 3.24 Å)", "Ge4": "3 Rh (1 at 2.36, 1 at 2.48 and 1 at 2.50 Å), 2 Ge at 2.64 and 2.65 Å and 4 Tm at 2.95 to 3.22 Å"}, "shortest_distances_of_other_pairs_Å": {"Tm–Tm": 4.0}, "lowest_mixture_of_other_formulas": [{"formula": "Tm4Rh7Ge6", "space_group": "Im-3m", "share_of_atoms": 0.567, "formation_energy_eV_per_atom": -1.041, "structure_is_by_analogy": true}, {"formula": "TmRhGe2", "space_group": "Immm", "share_of_atoms": 0.267, "formation_energy_eV_per_atom": -0.872, "structure_is_from": "Alexandria"}, {"formula": "Ge", "share_of_atoms": 0.167}], "energy_above_that_mixture_meV_per_atom": 21}, "notes_on_the_results": {"notes": ["Another structure of this formula, one built by analogy with a form of Ce₂Rh₃Ge₅, in space group Ibam, lies 1 meV per atom above the crystal, which counts as a tie, and has nearly the same volume.", "The relaxed crystal is itself among the listed phases, one from the Materials Project, and the Materials Project or the COD lists a sample in its space group.", "No lower state came from starting with parallel or opposed spins."]}, "run_times": {"relaxation_and_ground_state": ["The learned potential PET-OMat, first guess at the structure, which DFT may not use (20 atoms): 10 s on 4 vCPUs (AMD EPYC).", "Our DFT code, r²SCAN single point, 6 runs (20 atoms): from 13 s (90 k-points, light settings) to 79 s (90 k-points, spin-polarised, light settings) on 4 vCPUs, summing to 5.2 min.", "Our DFT code, r²SCAN single point, 3 runs (light settings): from 11 s (20 atoms, 90 k-points, spin-polarised) to 61 s (40 atoms, 48 k-points, spin-polarised) on 16 vCPUs (AMD EPYC), summing to 83 s.", "Our DFT code, r²SCAN single point, 3 runs (40 atoms, spin-polarised, light settings): from 4 s (48 k-points) to 5 s (72 k-points) on one H100 GPU, summing to 15 s.", "Our DFT code, r²SCAN relaxation (20 atoms, 120 k-points, 8 steps): 4.2 min on 4 vCPUs (Intel Xeon Platinum 8175M).", "Our DFT code, r²SCAN relaxation (20 atoms, 288 k-points, 3 steps): 24 s on 16 vCPUs (AMD EPYC).", "Our DFT code, r²SCAN single point with band energies (20 atoms, 144 k-points, bands at 206 k-points): 97 s on 4 vCPUs (AMD EPYC 9R45).", "Together these used 73 vCPU-minutes and 15 s of an H100."]}}